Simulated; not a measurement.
{"formula": "MgSnAsP", "space_group": "I2_12_12_1", "property": "point defect", "of": {"defect": "Li on Mg's site"}, "method": {"name": "DD-RSH-CAM supercell at one k-point, with the atoms held where r²SCAN+rVV10 left them after a search in PBEsol, and corrected for its size", "program": "VASP 6.6.1, with our DFT code for the band gap and the permittivities, and pydefect 0.10.1 for the correction", "known_error": "Four deep acceptors' levels were 0.4 to 1.2 eV deeper than measured."}, "notes": ["Charges from +1 to −1 were calculated, in a supercell of 48 atoms whose images lie 11.1 Å apart. There, at one mean-value k-point, away from Γ, VASP relaxed eight defect structures with PBEsol, and then, with r²SCAN+rVV10, the best at each charge that the defect held. A relaxation stops, often at its first step in the second functional, once it is predicted to gain under 4 meV more in the first or 8 meV in the second, and that gain is counted. One that runs out of steps may have up to 50 meV left. The size correction (after Kumagai and Oba) uses a static permittivity of 10.9 to 11.8 by axis.", "Only the nearest neighbours are listed, so longer bonds may be left out.", "A shallow level's depth isn't the hybrid's own, since the model takes its mass and permittivity from the study in r²SCAN.", "The remaining notes are on the crystal's structure and ground state.", "The gap in r²SCAN+rVV10 is typically 20 to 30% too narrow, by our tests."], "caution": "Some of these results are doubtful; see the notes after them.", "structure": {"cell": {"a": 5.934, "b": 6.011, "c": 11.674}, "sites": [["Mg", "4c", 0, 0.25, 0.1169], ["Sn", "4c", 0, 0.25, 0.6235], ["As", "4a", 0.7562, 0, 0.25], ["P", "4b", 0.25, 0.9916, 0]], "relaxed_in": "r²SCAN+rVV10", "starting_structure": "a calculated one from the Open Quantum Materials Database"}, "values": {"host_band_gap_eV": 1.86, "stable_charges": [0, -1], "transition_levels": [{"charges": "0/-1", "above_valence_band_eV": 0.04, "below_conduction_band_eV": 1.82, "kind": "shallow acceptor"}]}, "ground_state": {"method": "r²SCAN+rVV10", "program": "our DFT code", "energy_above_hull_meV_per_atom": 3, "magnetic_order": "none"}, "notes_on_the_results": {"notes": ["VASP then ran DD-RSH-CAM on two of the defect's structures and on the perfect cell, with the atoms held. Those are the states that were stable in r²SCAN or might become so, and the hybrid hasn't tested any other charge. The valence-band top is the perfect cell's highest level, moved by r²SCAN's step from its k-point to the true top, and the gap of 1.9 eV is DD-RSH-CAM's by our DFT code. These values leave out spin–orbit coupling, which narrows the ground state's gap by 0.04 eV. DD-RSH-CAM's share of exact exchange falls from 100% at short range to 11% at long range, which is the inverse of the crystal's electronic permittivity, and is half way between at 0.4 Å.", "As the Fermi level rises through the gap, the defect's charge goes from 0 to −1. (0/−1) is shallow: no deeper state of its hole was found, and a hydrogen-like model with a calculated band mass of 0.39 free-electron masses binds it by roughly 0.042 eV. No positive state was found to be stable in the gap.", "Counting from the valence-band top, the study from r²SCAN+rVV10's energies, in HSE06's gap of 1.7 eV, has (0/−1) shallow, about 0.042 eV from the valence-band top by a hydrogen-like model.", "At a charge of −1, it has 2 P at 2.45 Å and 2 As at 2.51 Å, where Mg had 2 P at 2.54 Å and 2 As at 2.60 Å.", "In DD-RSH-CAM some of the charge is in a band at a charge of 0, so that state is left out.", "These further numbers aren't settled. A state at a charge of 0 isn't counted, since some of the charge is in a band. If it is counted, then by DD-RSH-CAM's own states, at 0 and −1, (0/−1) lies 0.34 eV above the valence-band top. The energy of so spread a hole depends on the cell. At its one k-point, the perfect crystal's highest filled level lies 0.10 eV below the valence-band top, and the hole gains up to 0.19 eV by exchange with itself."]}, "run_times": {"this_property": ["Our DFT code, r²SCAN DFPT permittivity and Born charges with their ground state (8 atoms, 135 k-points, 540-point k-mesh for the density and further k-points of its own for the field's response): 61 s on 16 vCPUs (AMD EPYC).", "Our DFT code, RPA@r²SCAN dielectric matrix at one q-point with its ground state (8 atoms, 4 k-points, 869 empty bands, 150 eV screening cutoff): 12 s on 16 vCPUs (AMD EPYC).", "Our DFT code, DD-RSH-CAM single point (8 atoms, 75 k-points): 62 s on 16 vCPUs (AMD EPYC).", "Our DFT code, DD-RSH-CAM's screened stand-in single point with band energies (8 atoms, 75 k-points, bands at 3 k-points): 96 s on 16 vCPUs (AMD EPYC).", "Our DFT code, r²SCAN single point, 2 runs (8 atoms): 4 s (48 k-points) and 14 s (200 k-points) on 4 vCPUs.", "Our DFT code, r²SCAN single point with band energies, 3 runs (8 atoms): from 5 s (5×5×5 k-mesh, bands at 4 k-points) to 22 s (48 k-points, bands at 76 k-points) on 4 vCPUs, summing to 41 s.", "Our DFT code, HSE06 single point with band energies (8 atoms, 75 k-points, bands at 3 k-points): 69 s on 16 vCPUs (AMD EPYC).", "Our DFT code, r²SCAN DFPT Γ-point phonons, permittivity and Born charges with their ground state (8 atoms, 135 k-points, 540-point k-mesh for the density and further k-points of its own for the field's response): 82 s on 16 vCPUs (AMD EPYC).", "pydefect, finite-size charge corrections, 8 runs: 2 to 3 s each on 4 vCPUs, summing to 17 s.", "Its runs, timed or not, include those on the perfect crystal, and the semilocal search for the defect's structures."]}}